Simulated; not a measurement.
{"film": "amorphous In–Ga–Zn oxide (In:Ga:Zn = 2:1:1)", "defect": "an oxygen vacancy", "method": "Plane-wave PAW DFT in VASP 6.6.1, with the potentials In_d, Ga_d_GW, Zn, O and H, at 450 eV, in a periodic amorphous cell of about 72 metal atoms, made self-consistent at the one k-point (¼, ¼, ¼). Each run begins with a rough one in PBEsol, which in a charged cell gives a BRMIX warning, as it starts from neutral atoms. Every run is a single point at a structure that r²SCAN relaxed in our DFT code, in a cell that a learned potential had quenched. A defect's structure is a minimum from a search about one site. It needn't be the lowest there, nor its charge the stable one. The cell has one defect for about 100 O, and a uniform background cancels any charge. Its O are matched to the perfect film's by the least movement, which also names any vacant site, and a distance from the defect is from the nearest of that site and its H. r²SCAN and LAK are meta-GGAs, and HSE06 is a screened hybrid. A hyperfine coupling, as ESR or ENDOR sees it, is between the cell's one unpaired electron and a nucleus, with the atoms at rest, scalar relativity and no spin–orbit coupling. It has an isotropic (Fermi contact) part and a dipolar one, and its principal values include both. The core's polarisation is included for O, and left out for the metals. The nuclear g-factors are 5.586 for ¹H, −0.758 for ¹⁷O, 1.231 for ¹¹⁵In, 1.344 for ⁶⁹Ga and 0.350 for ⁶⁷Zn, from PySCF's table. An atom's spin is that within its own sphere, so the atoms' spins add up to less than one, and H's small sphere holds only about 37% of a neutral H atom's. The spread is the share of the atoms over which the spin lies, by the participation ratio of their spins' sizes. The pattern's standard deviation is that in field of all the ESR lines together, resolved splittings included, from the couplings of all the cell's In, Ga and H, taken as those isotopes, over all directions, at a g of 2 and in a much greater field. It isn't one line's width, and where one nucleus gives most of it, ESR may see separate lines. In, Ga and Zn count as bonded to O within 2.65, 2.35 and 2.5 Å, and to H within 2.45, 2.2 and 2.25, and H to O within 1.3.", "film's_making": "The film is modelled by 8 cubic, periodic and stoichiometric cells of 171 atoms, with no surface and no hydrogen of their own. A learned potential cooled each from a melt, at 10 K/ps from 1,900 to 700 K, at no pressure. r²SCAN relaxed the cells to zero pressure, though a cube keeps a shear stress of about 1 GPa, and aged them: it put a vacancy (neutral, and +2) or a proton at each O, or a hydride beside each metal atom, relaxed, undid that and relaxed again, and kept any form that was over 0.04 eV lower with no O–O or metal–metal bond. A wider search can still find lower ones. A sputtered or ALD film isn't made so, and its structure may differ.", "known_errors": "Such a form is almost never the stable one, and many sites have none. Of about 2,100, 99% lay over the mean of the two neighbouring charges in HSE06, and a neutral H atom by 1.7 to 3.2 eV. In eight small radicals in r²SCAN, each element's largest principal values were on average within 3% of those of PySCF with all electrons. In another, whose spin lies in a p orbital of O, r²SCAN's isotropic part there was 50% too large, and HSE06's 4%. At a Zn with spin in its d shell, the core's term that is left out can exceed the isotropic coupling. In six defects' cells in r²SCAN, four k-points moved the largest isotropic coupling by at most 3%, though in three the gap closed, so a larger cell, which wasn't tried, might not hold the electron so. LAK's and HSE06's values are at r²SCAN's structure, and would differ at their own. No second code has repeated a film.", "lab_check": "Against the largest principal values at ten nuclei, of interstitial Zn in ZnSe, H in CaF₂, muonium in MgO and the radicals ZnH, GaO and InO, HSE06's median miss was 5%, with eight within 30%, which passes our bars of 15% and three quarters. r²SCAN's was 5%, and LAK's 6%. But the only Ga and In among them, in GaO and InO, were 46 and 68% too small in HSE06, 30 and 44% in r²SCAN, and 10 and 12% in LAK. We found no measured coupling of a vacancy, or in a film.", "series": "Hyperfine couplings: oxygen vacancies in amorphous In–Ga–Zn oxide (In:Ga:Zn = 2:1:1)", "cell": {"name": "cell 2, site 84", "atoms_with_no_defect": "In36 Ga18 Zn18 O99", "side_Å": 13.01, "film's_density_g/cm³": 6.1}, "charge": "+1", "metals_about_the_vacant_site_in_the_perfect_film": "In2GaZn", "atoms_within_4_Å_of_the_defect_or_described_below,_by_their_numbers_in_this_cell,_xyz_in_Å": "the vacant site: 0.00 0.00 0.00; O 107: 0.28 -1.35 -1.22; O 83: -1.33 1.26 -1.01; Ga 37: -0.42 0.11 -2.12; Zn 65: 1.98 -0.92 0.24; In 21: -0.97 -2.15 0.22; O 152: 0.80 -2.06 1.48; In 2: -0.76 2.44 0.74; O 94: 2.67 0.71 -0.85; In 0: 1.05 1.08 2.79; O 157: 2.68 0.16 1.80; O 114: -2.89 -1.50 -0.44; O 100: 0.88 1.00 -3.02; O 161: -2.58 1.61 1.46; O 72: -1.86 -1.94 2.13; O 149: 0.91 3.34 -0.63; Zn 68: 1.92 2.27 -1.90; In 7: -3.32 -0.42 1.49; Zn 55: -0.21 -1.82 3.19; O 147: -1.76 -0.68 -3.20; O 79: 2.91 -2.06 -1.17; Zn 60: -3.37 -0.11 -1.75; O 140: 0.67 3.09 2.11; In 16: 1.36 -3.15 -1.98; Ga 44: -2.23 2.75 -1.80; In 18: 2.19 4.42 0.83; In 9: 4.01 1.36 0.64; O 96: 1.10 -0.59 4.34", "about_this_form": ["The perfect film here is a lower form of the cell, to which the search for this defect led."], "electrons": "one more than O²⁻, OH⁻, H⁻ and H₂ need", "spin's_spread": {"r²SCAN": 0.041, "LAK": 0.038, "HSE06": 0.033}, "atom_with_the_most_spin_in_its_sphere": {"r²SCAN": "In 0", "LAK": "In 0", "HSE06": "In 0"}, "nuclei,_which_are_any_H_and_the_atoms_with_the_most_spin_or_contact_density": [{"nucleus": "¹¹⁵In of atom 0", "neighbours": "O at 2.09, 2.11, 2.16 and 2.28 Å; nearest metal Ga at 2.81 Å", "from_the_defect_Å": 3.17, "in_the_perfect_film": "O at 2.02, 2.04, 2.10 and 2.10 Å; nearest metal Zn at 3.17 Å", "moved_from_there_Å": 0.51, "spin_in_s,_p_and_d": {"r²SCAN": "0.121 0.071 0.003", "LAK": "0.131 0.078 -0.001", "HSE06": "0.143 0.070 0.005"}, "isotropic_coupling_MHz": {"r²SCAN": 3779, "LAK": 3906, "HSE06": 4059}, "principal_values_MHz": {"r²SCAN": [3701, 3706, 3928], "LAK": [3820, 3828, 4069], "HSE06": [3974, 3982, 4219]}}, {"nucleus": "¹⁷O of atom 140", "neighbours_(and_how_many_O_each_metal_has)": "Zn at 1.97 Å (4 O), In at 2.09 Å (5 O), In at 2.16 Å (4 O), In at 2.39 Å (6 O)", "from_the_defect_Å": 3.8, "in_the_perfect_film": "Zn at 2.01 Å (4 O), In at 2.10 Å (4 O), In at 2.21 Å (6 O), In at 2.44 Å (6 O)", "moved_from_there_Å": 0.21, "spin_in_s,_p_and_d": {"r²SCAN": "0.011 0.107 0.000", "LAK": "0.012 0.113 0.000", "HSE06": "0.013 0.111 0.000"}, "isotropic_coupling_MHz": {"r²SCAN": -103, "LAK": -107, "HSE06": -109}, "principal_values_MHz": {"r²SCAN": [-81, -82, -145], "LAK": [-87, -87, -147], "HSE06": [-86, -87, -154]}}, {"nucleus": "¹⁷O of atom 96", "neighbours_(and_how_many_O_each_metal_has)": "Ga at 1.92 Å (4 O), Zn at 2.13 Å (4 O), Zn at 2.13 Å (4 O), In at 2.28 Å (4 O)", "from_the_defect_Å": 4.52, "in_the_perfect_film": "Zn at 1.93 Å (4 O), Zn at 1.98 Å (4 O), In at 2.02 Å (4 O)", "moved_from_there_Å": 1.37, "spin_in_s,_p_and_d": {"r²SCAN": "0.007 0.043 0.000", "LAK": "0.007 0.047 0.000", "HSE06": "0.007 0.044 0.000"}, "isotropic_coupling_MHz": {"r²SCAN": -60.7, "LAK": -62.5, "HSE06": -63.2}, "principal_values_MHz": {"r²SCAN": [-52.3, -52.5, -77.2], "LAK": [-54.2, -54.5, -78.9], "HSE06": [-54.3, -54.5, -80.7]}}, {"nucleus": "¹¹⁵In of atom 2", "neighbours": "O at 2.05, 2.09, 2.12, 2.19 and 2.34 Å; nearest metal Ga at 2.95 Å", "from_the_defect_Å": 2.66, "in_the_perfect_film": "O at 2.11, 2.15, 2.21, 2.22, 2.26 and 2.28 Å; nearest metal Ga at 3.05 Å", "moved_from_there_Å": 0.42, "spin_in_s,_p_and_d": {"r²SCAN": "0.010 0.007 0.006", "LAK": "0.008 0.005 0.007", "HSE06": "0.011 0.007 0.006"}, "isotropic_coupling_MHz": {"r²SCAN": 291, "LAK": 230, "HSE06": 315}, "principal_values_MHz": {"r²SCAN": [275, 279, 320], "LAK": [212, 216, 263], "HSE06": [298, 301, 347]}}, {"nucleus": "¹¹⁵In of atom 18", "neighbours": "O at 2.11, 2.18, 2.21, 2.22, 2.28 and 2.39 Å; nearest metal Zn at 3.06 Å", "from_the_defect_Å": 5.0, "in_the_perfect_film": "O at 2.09, 2.17, 2.20, 2.21, 2.35 and 2.44 Å; nearest metal Zn at 3.02 Å", "moved_from_there_Å": 0.12, "spin_in_s,_p_and_d": {"r²SCAN": "0.002 0.001 0.001", "LAK": "0.002 0.001 0.001", "HSE06": "0.002 0.001 0.001"}, "isotropic_coupling_MHz": {"r²SCAN": 76.6, "LAK": 59.0, "HSE06": 64.4}, "principal_values_MHz": {"r²SCAN": [74.6, 74.9, 80.3], "LAK": [56.8, 57.2, 63.0], "HSE06": [62.3, 62.5, 68.4]}}, {"nucleus": "¹¹⁵In of atom 9", "neighbours": "O at 2.04, 2.10, 2.13, 2.16 and 2.23 Å; nearest metal In at 3.04 Å", "from_the_defect_Å": 4.28, "in_the_perfect_film": "O at 2.04, 2.05, 2.16, 2.19 and 2.19 Å; nearest metal In at 3.01 Å", "moved_from_there_Å": 0.11, "spin_in_s,_p_and_d": {"r²SCAN": "0.002 0.000 0.000", "LAK": "0.001 0.000 0.000", "HSE06": "0.002 0.000 0.000"}, "isotropic_coupling_MHz": {"r²SCAN": 50.5, "LAK": 38.6, "HSE06": 44.6}, "principal_values_MHz": {"r²SCAN": [49.8, 50.0, 51.9], "LAK": [37.8, 38.0, 40.0], "HSE06": [43.7, 43.8, 46.1]}}], "ESR_pattern's_standard_deviation_mT": {"whole": {"r²SCAN": 389.3, "LAK": 401.8, "HSE06": 418.0}, "without_the_nucleus_that_adds_most": {"r²SCAN": 33.0, "LAK": 26.0, "HSE06": 34.4}}, "run_times": ["r²SCAN single point with spin, and hyperfine couplings, in VASP (170 atoms): 2,061 s on 16 vCPUs (AMD EPYC).", "LAK single point with spin, and hyperfine couplings, in VASP (170 atoms): 2,541 s on 16 vCPUs (AMD EPYC).", "HSE06 single point with spin, and hyperfine couplings, in VASP (170 atoms): 3,732 s on 32 vCPUs (AMD EPYC)."]}